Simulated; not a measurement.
{"formula": "Li4ZnTeO6", "space_group": "C2", "property": "spin–orbit splittings at the band edges", "method": {"name": "r²SCAN with spin–orbit coupling", "program": "dft", "known_error": "In our tests on 11 semiconductors with no atom heavier than tellurium, r²SCAN's split-off energies were typically 5% under the measured ones (in Carrier and Wei, arXiv:cond-mat/0403409), while its gaps are usually too narrow, and its spin splittings have had only one test against measurement (Sakano et al., arXiv:1205.3005)."}, "notes": ["The bands, and so the gap, were made self-consistent with spin–orbit coupling, with no atom moved.", "Coordinates of k are in the reciprocal axes of the conventional cell.", "The remaining notes are on the crystal's structure and ground state.", "The gap in r²SCAN is typically 20 to 30% too narrow, by our tests."], "structure": {"cell": {"a": 5.196, "b": 8.915, "c": 5.14, "beta": 110.51}, "sites": [["Li", "2a", 0, 0, 0], ["Li", "2a", 0, 0.3248, 0], ["Li", "2a", 0, 0.6633, 0], ["Li", "2b", 0, 0.1623, 0.5], ["Zn", "2b", 0, 0.8303, 0.5], ["Te", "2b", 0, 0.4959, 0.5], ["O", "4c", 0.2285, 0.4946, 0.2751], ["O", "4c", 0.2267, 0.6509, 0.7359], ["O", "4c", 0.2342, 0.3443, 0.7356]], "relaxed_in": "r²SCAN", "starting_structure": "a calculated one from the Open Quantum Materials Database"}, "values": {"r²SCAN_gap_without_the_coupling_eV": 3.57, "r²SCAN_gap_with_the_coupling_eV": 3.57, "valence_top_at": "near k = (0.17, 1, −0.17)", "conduction_bottom_at": "Γ", "valence_spin_splitting_meV": 5, "conduction_spin_splitting_meV": 0, "conduction_spin_splitting_coefficient_α_eV_Å": "under 0.05"}, "ground_state": {"method": "r²SCAN", "program": "dft", "energy_above_hull_meV_per_atom": 0, "magnetic_order": "none"}, "notes_on_the_results": {"notes": ["Without the coupling, neither edge is a threefold level that lies clear of the other bands, so no split-off energy is given.", "Spins at the valence edge: the band's two branches lie 5.2 meV apart. The edge is a valley away from the k-points at which time reversal makes them meet, so it has no linear coefficient.", "Spins at the conduction edge: the band's two branches lie within 1 meV of each other. Near Γ they have no splitting that is linear in k, or one with a coefficient under 0.05 eV Å."]}, "run_times": {"this_property": ["r²SCAN+SOC single point with band energies (12 atoms, 100 k-points, with a search for the band edges over many further k-points): 10 s on 16 vCPUs (AMD EPYC)."]}}